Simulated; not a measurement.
{"formula": "CaCuCrTe3", "space_group": "P2_1/m", "property": "magnetic ordering temperature, exchange couplings and magnons", "method": {"name": "r²SCAN+rVV10 fit to collinear orders' energies, with a classical Monte Carlo", "program": "The DFT code and UppASD 6.0.2", "known_error": "On insulators in our tests, it came within a quarter of the measured ordering temperature for 8 of 17, and was mostly too high."}, "notes": ["The couplings are from the energies of collinear orders, with the relaxed crystal held. 15 runs were made, in cells of up to 24 atoms. The k-meshes have 36 to 72 points.", "The Curie–Weiss temperature is much rougher than an ordering temperature, and can have the wrong sign where couplings compete.", "A coupling's neighbours are the number of such pairs that an atom of its first site has, on average.", "With the same couplings, quantum spins S would have mean-field and Curie–Weiss temperatures (S + 1)/S times as large as these classical ones.", "For Cr, Mn, Fe and Ni, r²SCAN's couplings are about 1.2 to 2.2 times too strong (judging by Alaei et al., arXiv:2504.15764). Classical spins order too low, which partly hides that in the temperature.", "The values leave out spin–orbit coupling.", "The remaining notes are on the crystal's structure and ground state.", "r²SCAN+rVV10 can choose the wrong magnetic order, or give one to a crystal that really has none."], "caution": "Some of these results are doubtful; see the notes after them.", "structure": {"cell": {"a": 8.118, "b": 4.096, "c": 9.228, "beta": 102.27}, "sites": [["Ca", "2e", 0.1818, 0.25, 0.2639], ["Cu", "2e", 0.0669, 0.25, 0.5747], ["Cr", "2e", 0.6646, 0.25, 0.1582], ["Te", "2e", 0.1134, 0.25, 0.8689], ["Te", "2e", 0.567, 0.25, 0.8546], ["Te", "2e", 0.7389, 0.25, 0.4662]], "relaxed_in": "r²SCAN+rVV10", "starting_structure": "a calculated one from the Open Quantum Materials Database"}, "values": {"neel_temperature_K": 83, "mean_field_temperature_K": 311, "curie_weiss_temperature_K": 287, "model_keeps_the_order": true, "magnon_bandwidth_meV": 83, "fastest_magnon_speed_km_per_s": 5.3, "mean_spins_with_what_they_induce_μB": {"Cr": 3.0}, "chief_couplings": [{"pair": "Cr–Cr", "distance_Å": 4.07, "neighbours": 2, "spins": "parallel", "J_meV": 18.5}, {"pair": "Cr–Cr", "distance_Å": 4.1, "neighbours": 2, "spins": "parallel", "J_meV": 20.2}, {"pair": "Cr–Cr", "distance_Å": 7.68, "neighbours": 2, "spins": "opposed", "J_meV": -1.6}]}, "ground_state": {"method": "r²SCAN+rVV10", "program": "dft", "energy_above_hull_meV_per_atom": 75, "magnetic_order": "antiferromagnetic"}, "notes_on_the_results": {"notes": ["They are fitted to E = −Σ J e·e over pairs of unit vectors, so a positive J favours parallel spins. There are 6 couplings, out to 8.1 Å, which take in those of longer bonds. Of the couplings, 3 are too small to tell from none, and taken as none. The fit has no separate term for one bond within that reach, at 7.08 Å, so its coupling is either missing or taken in by others. The model lacks a coupling between spins two steps apart along a row of neighbours, at 8.2 Å, which no order in a merely doubled cell can show. The fit misses the energies by 1.0 meV per spin, where those energies span 61 meV per spin. So large a misfit could hide weak couplings that matter, so the results are rough.", "All of one atom's couplings add up to: Cr +80.4 meV. In such a sum each counts as positive where it favours this order. In the model, parallel spins lie 3.1 meV per spin above this order, with the structure held.", "In the model this order is stable against every small turn, so no spiral, canting or other order lies lower. But the coupling that the model lacks, two steps along a row, can turn such an order into a spiral, and usually lowers the ordering temperature. So a spiral isn't ruled out for the crystal.", "In one direction its order has next to no stiffness, since its layers or chains are hardly coupled or since couplings cancel, and a lone layer or chain of such spins never quite orders. So the Monte Carlo's figure is only an estimate: the temperature at which the order spreads across the finite sample that was simulated, or across one of its layers. Whether and where the real crystal orders would depend on its anisotropy and on quantum fluctuations, which are left out.", "The magnons are from linear spin-wave theory without anisotropy. The long waves' speed in the slowest direction couldn't be settled.", "The remaining notes are on the crystal's structure and ground state.", "Calculated moments can open a gap as narrow as this crystal's in one that is really a metal, as r²SCAN's do in TaSe₂, though a real gap may also be wider."]}, "run_times": {"this_property": ["r²SCAN+rVV10 single point, 15 runs (spin-polarised): from 13 s (12 atoms, 72 k-points) to 33 s (24 atoms, 36 k-points) on 16 vCPUs (AMD EPYC), summing to 5.6 min.", "UppASD, classical Heisenberg Monte Carlo temperature scan with the model's ground state and spin waves (4 spins and 12 couplings per cell, supercells of some thousands of spins): 44 s on 16 vCPUs (AMD EPYC).", "Together these used 1.7 vCPU-hours."]}}